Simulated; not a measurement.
{"formula": "BiIrO4", "space_group": "C2/c", "property": "band gap", "method": {"name": "HSE06, without phonons or spin–orbit coupling", "program": "dft", "known_error": "In our one test on a magnet of a 4d or 5d metal HSE06's gap was about 2 eV wider than the measured one, and in 44 magnetic insulators of 3d metals it missed by 0.7 eV on average."}, "notes": ["Whether the gap is direct is judged in the zone of the magnetic cell, which is twice as large as the crystal's primitive cell and folds its bands.", "Spin–orbit coupling, which is left out, may narrow or close this gap.", "In our tests on 266 insulators with bismuth, it took 0.45 eV off the gap in the median, and up to 1.7.", "HSE06 with spin–orbit coupling isn't set up here for magnets.", "An atomic sphere holds only a third to three quarters of a 4d or 5d ion's spin.", "The remaining notes are on the crystal's structure and ground state.", "Without a U, r²SCAN can turn an insulating oxide or halide with moments into a metal.", "The magnetic orders were compared without spin–orbit coupling, which is strong on Ir, and can change which is lowest.", "r²SCAN can give a metal moments that are too large, or that the real one lacks, and can choose the wrong order."], "caution": "Some of these results are doubtful; see the notes after them.", "values": {"band_gap_eV": 0.41, "gap_type": "indirect, but nearly direct", "least_direct_gap_eV": 0.42, "band_gap_with_spin_orbit_eV": null, "sizes_of_the_largest_moments_within_atomic_spheres_μB": {"Ir": 0.78, "O": 0.19}}, "structure": {"cell": {"a": 11.893, "b": 4.845, "c": 5.355, "beta": 106.6}, "sites": [["Bi", "4e", 0, 0.2502, 0.25], ["Ir", "4c", 0.25, 0.25, 0], ["O", "8f", 0.0963, 0.4066, 0.9657], ["O", "8f", 0.1874, 0.05, 0.6735]], "relaxed_in": "r²SCAN", "starting_structure": "a calculated one from the Open Quantum Materials Database"}, "ground_state": {"method": "r²SCAN", "program": "dft", "energy_above_hull_meV_per_atom": 7, "band_gap_eV": 0.0, "band_gap_with_spin_orbit_eV": 0.0, "magnetic_order": "antiferromagnetic"}, "notes_on_the_results": {"notes": ["HSE06 can hold up moments and open a false gap in a compound of a 4d or 5d metal that is really a metal, as many ruthenates and molybdates are.", "The remaining notes are on the crystal's structure and ground state.", "Spin–orbit coupling takes the ground state's density of states at the Fermi level from 0.28 to 0.41 per eV per atom."]}, "run_times": {"this_property": ["HSE06 single point with band energies, 4 runs (24 atoms, 60 k-points, spin-polarised): from 16 min to 20 min (both of those: bands at 10 k-points) on 16 vCPUs (AMD EPYC), summing to 73 min.", "HSE06 single point with band energies (24 atoms, 60 k-points, bands at 9 k-points, spin-polarised): 11 min on 32 vCPUs (AMD EPYC).", "PBEsol+U single point, 5 runs (24 atoms, 12 k-points, spin-polarised): 16 to 31 s each on 4 vCPUs (AMD EPYC), summing to 1.8 min.", "PBEsol+U search for the lowest filling of the orbitals (24 atoms, 12 k-points, spin-polarised, light settings): 77 s on 4 vCPUs (AMD EPYC).", "Together these used 26 vCPU-hours."]}}